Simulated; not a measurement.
{"formula": "ScPt2ZnGa2", "space_group": "P-3m1", "property": "orbital make-up of the electronic states", "method": {"name": "r²SCAN, with Löwdin's projections of the states", "program": "our DFT code", "known_error": "In our tests on 61 crystals, our DFT code and VASP agreed within 0.05 eV on a centre and 1 point on a share nine times in ten, but another choice of orbitals often changes a share by 10 to 60% of itself, and typically moves a centre by 0.1 eV, or by 0.3 for an early metal's d and 0.7 for a metal's p."}, "notes": ["Our DFT code projects the states on free atoms' orbitals, made orthogonal by Löwdin's method, and our own script averages over energy, so counts and shares are approximate.", "A shell's centre is the mean energy of the middle 80% of its filled states, over all its element's atoms, and its marks are the means around their 10% and 90% points. Its count includes its share of the bonds, so a formally empty shell has one too.", "In our tests against measurement (in arXiv:1505.05245 and arXiv:2007.11150), r²SCAN put the d states of Zn and Cd 1.6 to 3.2 eV too high.", "Energies are from the Fermi level, and states are counted down to −12 eV, or −17 for Sc 3d, Zn 3d, Ga 4s and Ga 4p. A shell may have gaps between its marks, so its centre is a mean and needn't be a level. Weight in a distant band can pull a mark far out, and the centre too.", "Densities of states are of both spins, and are converged to about 5%, except beside narrow peaks and in dips. Those at the Fermi level are averaged over about 0.1 eV, so beside a steep edge they take in its tail.", "The rest of the states lies in shells that aren't named, such as most elements' outer s, or in no orbital, as between the atoms. Most metals' empty p shells aren't projected on, so their neighbours' counts and shares take in part of that weight.", "The d shell of Sc is wide enough to take in part of the neighbours' states, so its weight in the filled states and at the Fermi level can be too high.", "These states are calculated without spin–orbit coupling, which would split Pt 5d."], "structure": {"cell": {"a": 4.332, "c": 5.937}, "sites": [["Sc", "1a", 0, 0, 0], ["Pt", "2d", "1/3", "2/3", 0.2668], ["Zn", "1b", 0, 0, 0.5], ["Ga", "2d", "1/3", "2/3", 0.7284]], "relaxed_in": "r²SCAN", "starting_structure": "a calculated one from the Alexandria database"}, "values": {"filled_shells": {"Sc 3d": {"electrons_per_atom": 1.9, "centre_eV": -2.6, "lower_mark_eV": -6.5, "upper_mark_eV": -0.3}, "Pt 5d": {"electrons_per_atom": 9.0, "centre_eV": -3.85, "lower_mark_eV": -5.7, "upper_mark_eV": -2.3}, "Zn 3d": {"electrons_per_atom": 10.0, "centre_eV": -7.83, "lower_mark_eV": -8.2, "upper_mark_eV": -7.2}, "Ga 4s": {"electrons_per_atom": 1.3, "centre_eV": -7.27, "lower_mark_eV": -9.7, "upper_mark_eV": -1.8}, "Ga 4p": {"electrons_per_atom": 2.5, "centre_eV": -3.91, "lower_mark_eV": -7.6, "upper_mark_eV": -0.7}}, "states_at_the_fermi_level_per_eV_per_atom": 0.41, "mean_states_per_eV_per_atom_in_ranges_from_the_fermi_level": {"−1.5 to 0 eV": 0.35, "−0.3 to 0 eV": 0.4, "0 to 0.3 eV": 0.41, "0 to 1.5 eV": 0.41}, "shares_at_the_fermi_level_percent": {"Sc 3d": 33, "Ga 4p": 32, "Pt 5d": 19, "Ga 4s": 5, "Zn 3d": 1, "the rest": 11}, "states_at_the_fermi_level_per_eV_per_atom_of_its_element": {"Sc 3d": 0.79, "Pt 5d": 0.23, "Zn 3d": 0.017, "Ga 4s": 0.058, "Ga 4p": 0.38}}, "ground_state": {"method": "r²SCAN", "program": "our DFT code", "energy_above_hull_meV_per_atom": 75, "magnetic_order": "none"}, "notes_on_the_results": {"notes": ["Within 1.5 eV of the Fermi level the density of states, per eV and atom and averaged over about 0.1 eV, is highest (0.45) at the upper end of that range. Within 1.5 eV of the Fermi level it is lowest (0.28) at −1.05 eV."]}, "run_times": {"this_property": ["Our DFT code, r²SCAN single point with density of states (6 atoms, 600 k-points, 3,564-point k-mesh for the density of states): 12 s on 16 vCPUs (AMD EPYC)."]}}